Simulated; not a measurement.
{"material": "amorphous SiO₂/largely crystalline HfO₂ with an oxide layer of Ra", "family": "dipole layers between amorphous silica and largely crystalline hafnia", "design": {"dopant": "Ra", "codopant": null, "share": 50}, "added_cations_1e14_per_cm2": {"Ra": 7.26}, "method": "Learned potentials made this structure. NEP89 quenched the two films, and PET-MAD relaxed them, and then, with every mass set to 25 u, melted the middle of the stack at 5000 K, held it at 3200 K for 4.5 ps, cooled it to 1400 K in 9 ps and then to 100 K, and relaxed it. r²SCAN at 500 eV (PAW, Γ point, dipole correction) then relaxed it for up to 12 steps, towards 0.12 eV/Å. Atoms tagged 0 stayed where the potentials put them, and those tagged 2 moved as one body. The undoped stacks' and crystalline oxides' values were calculated beforehand in the DFT code, with the same PAW files. A threshold shift is the vacuum step of a blank, which is the same stack with a layer of HfO₂, less this stack's.", "check_against_measurements": "This method missed its check: for six elements, differences between mean shifts were 0.32 V off, where 0.25 was allowed and predicting no change gives 0.44. That supports a large change's direction, and not its size. The other quantities are unchecked. No measured shift was compared for Ra.", "limits": "There is no silicon channel, gate metal or fixed charge, and the layer was put at the interface by hand. The potentials have no explicit long-range electrostatics. PET-MAD's energies favour large dipoles more than r²SCAN's do, so it probably exaggerates differences between layers. The slab's free faces can set its gap. The melt's height is fixed by an assumed volume for each oxide, which the added thickness mostly repeats.", "note": "This is one small glass. Its step scatters from glass to glass by 0.6 to 1.2 V, depending on the layer, so only the mean of many is a prediction. A state's shares are as the DFT code divides it among the atoms, and another division would give other shares.", "zero_of_the_shifts": "The blank only adds HfO₂ to HfO₂, which should shift nothing, yet its vacuum step lies 0.26 ± 0.05 V from that of the stack with no layer, for an unknown cause. So the zero of these shifts is unsure by about that much, and those from the blank were mostly more negative than the measured ones.", "threshold_shift_of_all_cells_V": {"mean": -1.057, "standard_error": 0.083, "cells": 127, "mean_from_the_stack_with_no_layer": -0.793}, "r2SCAN": {"vacuum_step_hafnia_less_silica_eV": -0.559, "slab_gap_eV": 4.09, "highest_filled_state_shares": {"Si": 0.04, "O": 0.94, "Hf": 0.0, "Ra": 0.01}, "lowest_empty_state_shares": {"Si": 0.04, "O": 0.59, "Hf": 0.04, "Ra": 0.33}, "threshold_shift_V": -0.062, "largest_force_left_eV_per_angstrom": 0.419, "dopants": {"Ra": {"effective_coordination_number": 5.74, "oxygen_bond_angstrom": 2.805, "share_of_its_oxygens_on_Si": 0.41, "share_of_its_oxygens_on_Hf": 0.65}}, "Si_O_Si_bridges": 44, "oxygens_on_one_Si": 8, "O_O_bonds": 0}, "structure_from_the_learned_potentials": {"cell_angstrom": [10.5, 10.5, 30.0], "elements": "Si O O Si Si O O O O Si O O O Si O Si O Si O O O O Si O Si Si Si Si O O Si O O O Si Si Si Si O O O O Si O O O Si O O O O O O O O Si O O O O O O O O O Si O Si O Si O Si O O O Hf O O Hf O Hf Hf Hf O O Hf Hf O Hf O O O Hf O Hf O O O O O Hf Hf O O Hf O Hf O O O O O O Hf Hf O O Hf O O O O O Hf O Hf O O O Hf O Hf O O O Hf Hf O O Hf O O O O Ra Ra Ra O O Ra O Ra Ra Ra O O O O Ra O", "tags": "0111101011101010110111000111001100110100100001010011111111011110001000012122112121212112222112111121222122111121111221221211222222122112121121211111111111111111", "positions_angstrom": [[6.169, 8.598, 8.421], [8.886, 1.843, 12.433], [9.758, 2.946, 10.02], [0.734, 9.295, 10.655], [1.344, 6.419, 13.05], [3.147, 6.063, 6.662], [5.649, 7.75, 12.336], [7.966, 6.501, 5.918], [5.524, 8.363, 9.887], [9.205, 8.089, 12.351], [2.429, 7.546, 13.536], [3.481, 0.656, 8.081], [10.306, 7.001, 12.975], [1.668, 5.991, 7.352], [8.352, 8.513, 13.611], [1.436, 3.488, 6.053], [1.903, 8.196, 10.803], [2.839, 0.116, 12.029], [7.749, 8.847, 8.612], [3.321, 1.685, 12.02], [4.957, 1.237, 10.083], [4.916, 5.501, 13.249], [9.06, 3.06, 6.398], [9.16, 4.525, 7.043], [2.323, 1.757, 8.269], [8.624, 2.02, 10.878], [3.894, 2.332, 10.634], [2.352, 6.702, 10.395], [2.502, 4.258, 5.04], [5.231, 5.897, 5.262], [8.978, 8.014, 9.263], [1.286, 5.228, 14.096], [0.892, 1.212, 8.791], [1.892, 6.64, 8.832], [5.585, 9.091, 11.367], [5.864, 4.381, 14.01], [6.396, 6.218, 6.406], [2.669, 8.866, 14.507], [6.425, 4.864, 7.343], [9.197, 1.808, 7.432], [6.643, 10.161, 11.797], [5.918, 7.503, 7.261], [6.14, 3.351, 6.766], [2.119, 2.193, 6.717], [5.834, 2.175, 7.835], [2.848, 2.746, 9.475], [3.899, 4.96, 5.689], [2.369, 10.238, 13.546], [10.445, 3.09, 5.458], [4.702, 3.563, 6.017], [3.902, 6.393, 10.786], [7.268, 2.88, 10.486], [10.225, 9.328, 11.941], [4.719, 3.636, 11.037], [6.399, 5.489, 11.092], [6.293, 3.877, 11.239], [4.066, 9.665, 11.688], [8.876, 0.762, 9.846], [7.493, 2.953, 5.883], [4.155, 8.966, 15.112], [8.708, 7.555, 10.852], [10.347, 8.938, 9.348], [6.644, 3.562, 12.812], [9.209, 6.753, 8.25], [0.376, 6.528, 6.431], [5.028, 0.92, 8.5], [1.608, 0.133, 10.974], [9.854, 1.72, 8.914], [5.696, 10.062, 8.0], [9.309, 6.097, 6.801], [1.32, 4.409, 7.412], [5.157, 6.318, 11.814], [7.357, 10.137, 23.143], [9.11, 8.905, 21.334], [2.104, 2.401, 24.908], [5.608, 3.773, 23.433], [8.921, 5.026, 17.776], [9.47, 6.53, 20.322], [3.859, 6.356, 24.536], [2.126, 8.964, 21.342], [2.107, 3.771, 23.435], [7.564, 4.019, 16.635], [9.107, 9.023, 23.436], [5.404, 0.99, 20.723], [5.61, 5.211, 24.959], [7.115, 2.204, 20.815], [0.398, 7.997, 20.718], [7.356, 7.611, 22.951], [0.359, 6.358, 24.536], [0.354, 7.61, 22.951], [9.107, 7.652, 24.909], [2.574, 1.119, 19.864], [5.863, 9.881, 19.518], [5.609, 10.461, 24.958], [5.555, 4.724, 19.312], [1.57, 5.805, 11.526], [1.852, 6.572, 20.476], [8.829, 3.331, 21.246], [2.104, 7.651, 24.911], [5.942, 0.024, 17.628], [2.106, 9.022, 23.437], [7.359, 6.358, 24.535], [3.852, 7.61, 22.952], [9.455, 3.755, 15.692], [0.357, 1.108, 24.533], [0.357, 10.135, 23.145], [2.159, 4.823, 19.595], [4.164, 6.099, 19.694], [0.288, 3.843, 19.408], [8.51, 9.731, 16.44], [0.353, 2.359, 22.949], [5.675, 8.533, 21.244], [0.419, 8.928, 19.028], [8.913, 4.693, 19.766], [7.614, 7.578, 20.804], [9.107, 10.461, 24.959], [3.851, 2.359, 22.95], [0.204, 3.461, 17.258], [0.359, 4.887, 23.146], [2.108, 10.46, 24.96], [2.284, 3.668, 21.287], [5.605, 2.402, 24.904], [5.959, 5.096, 17.395], [3.686, 7.786, 20.737], [2.11, 5.21, 24.96], [3.858, 1.108, 24.534], [9.104, 2.402, 24.905], [3.858, 4.886, 23.146], [5.605, 7.652, 24.907], [9.108, 3.773, 23.433], [7.75, 0.647, 19.66], [7.358, 1.109, 24.532], [3.857, 10.135, 23.146], [9.738, 1.751, 17.803], [1.747, 2.631, 16.441], [5.607, 9.023, 23.435], [3.75, 2.29, 20.814], [7.353, 2.362, 22.948], [5.579, 3.555, 21.186], [7.974, 0.736, 17.557], [9.108, 5.211, 24.959], [4.093, 8.977, 19.188], [7.358, 4.888, 23.143], [7.054, 5.063, 14.896], [3.169, 4.788, 15.799], [2.925, 0.372, 17.405], [5.916, 0.862, 13.942], [1.484, 5.212, 17.692], [7.193, 8.401, 19.062], [6.345, 7.948, 16.213], [7.332, 2.089, 16.238], [10.312, 7.526, 17.02], [9.964, 0.235, 14.343], [9.394, 4.379, 13.231], [3.826, 3.551, 19.116], [7.071, 5.72, 20.25], [5.037, 3.289, 14.803], [7.258, 3.332, 19.041], [0.122, 1.1, 20.509], [1.507, 8.986, 15.622]]}, "structure_after_r2SCAN": {"cell_angstrom": [10.5, 10.5, 30.0], "elements": "Si O O Si Si O O O O Si O O O Si O Si O Si O O O O Si O Si Si Si Si O O Si O O O Si Si Si Si O O O O Si O O O Si O O O O O O O O Si O O O O O O O O O Si O Si O Si O Si O O O Hf O O Hf O Hf Hf Hf O O Hf Hf O Hf O O O Hf O Hf O O O O O Hf Hf O O Hf O Hf O O O O O O Hf Hf O O Hf O O O O O Hf O Hf O O O Hf O Hf O O O Hf Hf O O Hf O O O O Ra Ra Ra O O Ra O Ra Ra Ra O O O O Ra O", "tags": "0111101011101010110111000111001100110100100001010011111111011110001000012122112121212112222112111121222122111121111221221211222222122112121121211111111111111111", "positions_angstrom": [[6.169, 8.598, 8.421], [8.987, 2.055, 12.389], [9.772, 3.044, 9.887], [0.578, 9.171, 10.742], [1.2, 6.067, 12.957], [3.147, 6.063, 6.662], [5.445, 7.759, 12.393], [7.966, 6.501, 5.918], [5.595, 8.468, 9.942], [9.134, 7.771, 12.313], [2.032, 7.365, 13.513], [3.481, 0.656, 8.081], [10.156, 6.528, 12.623], [1.668, 5.991, 7.352], [8.281, 7.997, 13.613], [1.436, 3.488, 6.053], [1.722, 8.054, 10.875], [2.64, 0.027, 11.982], [7.749, 8.847, 8.612], [3.18, 1.587, 11.984], [4.962, 1.218, 10.086], [4.553, 5.477, 13.158], [9.06, 3.06, 6.398], [9.16, 4.525, 7.043], [2.323, 1.757, 8.269], [8.672, 2.22, 10.855], [3.862, 2.273, 10.662], [2.305, 6.631, 10.403], [2.502, 4.258, 5.04], [5.231, 5.897, 5.262], [8.921, 7.974, 9.272], [1.101, 4.899, 14.03], [0.892, 1.212, 8.791], [1.892, 6.64, 8.832], [5.466, 9.119, 11.461], [5.451, 4.414, 14.007], [6.396, 6.218, 6.406], [1.927, 8.71, 14.442], [6.425, 4.864, 7.343], [9.197, 1.808, 7.432], [6.398, 10.184, 12.152], [5.918, 7.503, 7.261], [6.14, 3.351, 6.766], [2.119, 2.193, 6.717], [5.834, 2.175, 7.835], [2.862, 2.728, 9.466], [3.899, 4.96, 5.689], [2.103, 10.109, 13.462], [10.445, 3.09, 5.458], [4.702, 3.563, 6.017], [3.89, 6.479, 10.643], [7.29, 3.06, 10.547], [10.089, 9.105, 12.04], [4.66, 3.588, 11.061], [6.278, 5.533, 11.15], [6.21, 3.926, 11.324], [3.887, 9.612, 11.606], [8.838, 0.866, 9.905], [7.493, 2.953, 5.883], [3.211, 8.822, 15.419], [8.552, 7.468, 10.789], [10.247, 8.921, 9.392], [6.445, 3.665, 12.92], [9.209, 6.753, 8.25], [0.376, 6.528, 6.431], [5.028, 0.92, 8.5], [1.416, 0.035, 10.938], [9.854, 1.72, 8.914], [5.696, 10.062, 8.0], [9.309, 6.097, 6.801], [1.32, 4.409, 7.412], [5.001, 6.341, 11.81], [6.05, 9.383, 23.214], [7.842, 8.181, 21.398], [0.796, 1.648, 24.98], [4.3, 3.019, 23.504], [7.675, 4.309, 17.804], [8.17, 5.796, 20.438], [2.552, 5.603, 24.607], [0.802, 8.207, 21.408], [0.8, 3.018, 23.507], [6.316, 3.47, 16.556], [7.799, 8.269, 23.507], [4.131, 0.303, 20.882], [4.302, 4.457, 25.031], [5.844, 1.516, 20.917], [-0.897, 7.281, 20.669], [6.048, 6.857, 23.023], [-0.948, 5.604, 24.607], [-0.953, 6.856, 23.023], [7.8, 6.899, 24.98], [1.332, 0.348, 20.03], [4.584, 9.206, 19.697], [4.301, 9.708, 25.03], [4.308, 3.971, 19.391], [1.702, 5.564, 11.468], [0.558, 5.875, 20.396], [7.555, 2.647, 21.341], [0.797, 6.898, 24.982], [4.654, -0.589, 17.86], [0.799, 8.268, 23.508], [6.051, 5.604, 24.606], [2.544, 6.856, 23.024], [8.204, 2.909, 15.735], [-0.95, 0.355, 24.605], [-0.95, 9.382, 23.217], [0.911, 4.096, 19.589], [2.903, 5.311, 19.863], [-0.965, 3.174, 19.458], [7.156, 9.205, 16.464], [-0.954, 1.606, 23.021], [4.373, 7.807, 21.361], [-0.823, 8.159, 18.949], [7.66, 3.976, 19.796], [6.342, 6.837, 20.894], [7.8, 9.707, 25.03], [2.543, 1.606, 23.021], [-1.051, 2.702, 17.316], [-0.949, 4.133, 23.218], [0.8, 9.706, 25.031], [1.011, 2.967, 21.336], [4.297, 1.649, 24.976], [4.683, 4.413, 17.472], [2.383, 7.035, 20.804], [0.802, 4.456, 25.032], [2.55, 0.355, 24.605], [7.797, 1.649, 24.976], [2.55, 4.132, 23.217], [4.297, 6.899, 24.979], [7.8, 3.02, 23.505], [6.489, -0.073, 19.834], [6.05, 0.356, 24.603], [2.549, 9.382, 23.217], [8.462, 1.059, 18.0], [0.345, 1.701, 16.387], [4.299, 8.27, 23.506], [2.466, 1.589, 20.881], [6.045, 1.608, 23.02], [4.29, 2.862, 21.29], [6.687, 0.122, 17.727], [7.801, 4.458, 25.03], [2.863, 8.19, 19.265], [6.051, 4.135, 23.215], [6.403, 5.096, 15.148], [2.255, 3.507, 15.934], [1.552, -0.546, 17.617], [5.05, 0.355, 14.335], [0.386, 4.312, 17.618], [5.925, 7.731, 19.197], [4.989, 7.317, 16.629], [5.967, 1.514, 16.51], [9.034, 7.242, 16.625], [9.065, 0.096, 14.286], [8.972, 4.303, 13.697], [2.584, 2.79, 19.132], [5.796, 5.014, 20.29], [4.739, 3.228, 14.811], [5.983, 2.619, 19.192], [-1.163, 0.389, 20.612], [0.514, 8.789, 15.244]]}, "run_times": ["melt and quench of 2 cells with the learned potential PET-MAD, 64 runs (160 atoms): 1,939 to 7,159 s each on 4 vCPUs (AMD EPYC, Intel Xeon).", "r²SCAN relaxation, 127 runs (160 atoms): 325 to 2,593 s each on 16 vCPUs (AMD EPYC, Intel Xeon).", "HSE06 single point, 4 runs (160 atoms): 514 to 801 s each on 16 vCPUs (AMD EPYC, Intel Xeon)."]}